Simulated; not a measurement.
{"material": "Bi(0001) on HfO₂(101) (tetragonal zirconia structure)", "family": "metal films on oxides and halides", "design": {"metal": "Bi(0001)", "substrate": "t-HfO2(101)"}, "interface": "Bi(0001) on HfO₂(101) (tetragonal zirconia structure)", "metal_structure": "α-arsenic", "model": "A clean film on a clean face, at 0 K. It is strained to a common cell with at least six of its atoms to a layer, and never to a smaller one or a multiple of that, even where the two lattices match, so it usually meets the face at many different sites. The work of adhesion is the work to part them, or twice the metal's surface energy if that is less. The contact angle follows from it by the Young–Dupré equation.", "method": "r²SCAN+rVV10 with PAW at 450 eV, in the DFT code. The learned potential PET-MAD searched for the face's reconstruction and the film's placing, and DFT relaxed the lowest that it found, with the ceramic's lower half held and the film's outer layers rigid. There is no dipole correction. Each material's crystal and surface energy, and an insulator's band edges, were calculated once beforehand, and aren't among this design's timed runs.", "check_against_measurements": {"summary": "The work of adhesion was compared with published wetting, mostly read at second hand (Harding 1970, Ogino 1973, Li 1992, Gladkikh 2015, and others). Nearly all is of liquid drops, whose works were divided by 0.78, the median ratio of the liquids' measured tensions to the calculated surface energies. On 46 pairs, changes were 0.73 J/m² off, against 0.84 for predicting none, but changes of substrate alone were no better than predicting none, and Fe, Co and Ni on silica came out about 1 J/m² too low. So the least change is supported only for a change of metal. A single contact angle, fitted to all pairs, does better, at 0.60. Pairs that reacted in the laboratory were left out, though some are allowed here, such as Ti on MgO. The angle was not scored, and the height and the barrier are unchecked. Three pairs that were found later, on Y₂O₃ and BaTiO₃, were missed by 0.4 to 0.6 J/m², and leave those figures nearly as they are. Only 16 of the listed crystals were compared, so the rest are unchecked, as are films of Sb, Bi and compounds.", "properties": {"work of adhesion": {"bar": "missed, with an error in a change of 0.73 J/m² where at most 0.45 was allowed, and 73% of signs right where 80% were needed", "least_change_taken_as_resolved": "0.8 J/m²"}}, "failed": {"a work of adhesion's change between two substrates": "an error in a change of 0.68 J/m², against a bar of 0.45 and 0.60 for predicting no change"}}, "known_limit": "The work to part is the strained film's, while the metal's surface energy is the unstrained one. The contact angle, the cap on the work of adhesion and any interface energy therefore mix the two, and may be biased where the strain changes the film's area by over 5%, as it does in this cell. The size of that bias wasn't calculated.", "warnings": ["There is no spin–orbit coupling, which weakens the bonds of metallic bismuth, and lowers the conduction edge of a compound of lead or bismuth."], "work_of_adhesion_J_per_m2": 0.34, "work_to_part_J_per_m2": 0.34, "work_to_part_before_sides_relax_J_per_m2": 0.39, "work_to_part_by_PET_MAD_J_per_m2": 0.15, "given_back_as_sides_relax_J_per_m2": {"film": 0.01, "ceramic": 0.04}, "contact_angle_degrees": 84, "metal_surface_energy_J_per_m2": 0.31, "ceramic_surface_energy_mean_of_both_faces_J_per_m2": 1.57, "first_layer_above_highest_ceramic_atom_angstrom": 2.55, "first_layer_to_nearest_ceramic_atom": {"Bi–O": {"least_angstrom": 2.65, "mean_angstrom": 3.11, "film_atoms": 7, "film_atoms_near_the_least": 1, "near_means_within_angstrom": 0.35}, "Bi–Hf": {"least_angstrom": 3.44, "mean_angstrom": 3.74, "film_atoms": 7, "film_atoms_near_the_least": 3, "near_means_within_angstrom": 0.35}}, "in_the_top_angstrom_of_a_cell_of_the_bare_face": "2 O and 2 Hf", "area_angstrom2": 134.6, "film_principal_strains": [0.051, 0.0336], "angle_as_laid_between_film_shortest_in_plane_bond_and_face_shortest_repeat_degrees": 11.1, "k_mesh": [3, 3, 1], "electron_barrier_with_HSE06_edges_eV": 2.34, "ceramic_HSE06_gap_on_its_mesh_eV": 6.36, "barrier_range_over_the_middle_atoms_eV": 0.46, "barrier_definition": "The bulk's HSE06 conduction edge, lined up on the electrostatic potential at the slab's middle atoms, less the slab's r²SCAN+rVV10 Fermi level. The range is the span of those atoms' line-ups. That span is between single sites of a thin, relaxed slab, and isn't the mean's error. In 173 test designs the innermost atoms alone moved the mean by at most about 0.25 eV.", "bulk_HSE06_and_r2SCAN_edges_seconds_on_16_CPUs": 11, "crystals": ["Bi is indexed in R-3m, with a = 4.521 Å, c = 12.034 Å, as DFT relaxed it. It started from the Crystallography Open Database's entry 9009658, which PET-MAD relaxed first."], "structure_relaxed_by_PET_MAD": {"cell_angstrom": [[-6.285, 10.706, 0.0], [-6.285, -10.706, 0.0], [0.0, 0.0, 30.919]], "elements": ["O", "O", "O", "O", "O", "O", "O", "O", "O", "O", "O", "O", "Hf", "Hf", "Hf", "Hf", "Hf", "Hf", "Hf", "Hf", "Hf", "Hf", "Hf", "Hf", "O", "O", "O", "O", "O", "O", "O", "O", "O", "O", "O", "O", "O", "O", "O", "O", "O", "O", "O", "O", "O", "O", "O", "O", "Hf", "Hf", "Hf", "Hf", "Hf", "Hf", "Hf", "Hf", "Hf", "Hf", "Hf", "Hf", "O", "O", "O", "O", "O", "O", "O", "O", "O", "O", "O", "O", "O", "O", "O", "O", "O", "O", "O", "O", "O", "O", "O", "O", "Hf", "Hf", "Hf", "Hf", "Hf", "Hf", "Hf", "Hf", "Hf", "Hf", "Hf", "Hf", "O", "O", "O", "O", "O", "O", "O", "O", "O", "O", "O", "O", "Bi", "Bi", "Bi", "Bi", "Bi", "Bi", "Bi", "Bi", "Bi", "Bi", "Bi", "Bi", "Bi", "Bi", "Bi", "Bi", "Bi", "Bi", "Bi", "Bi", "Bi", "Bi", "Bi", "Bi", "Bi", "Bi", "Bi", "Bi", "Bi", "Bi", "Bi", "Bi", "Bi", "Bi", "Bi", "Bi", "Bi", "Bi", "Bi", "Bi", "Bi", "Bi"], "positions_angstrom": [[-7.322, -5.54, 5.5], [-7.322, -1.971, 5.5], [-1.037, 1.598, 5.5], [-7.322, 1.598, 5.5], [-7.322, 5.166, 5.5], [-7.322, 8.735, 5.5], [-4.501, 3.524, 5.749], [-4.501, 7.093, 5.749], [-4.501, -0.045, 5.749], [-10.786, -0.045, 5.749], [-4.501, -7.182, 5.749], [-4.501, -3.613, 5.749], [-2.248, 3.631, 6.448], [-8.534, -3.506, 6.448], [-2.248, 0.063, 6.448], [-8.534, 0.063, 6.448], [-8.534, 3.631, 6.448], [-2.248, -3.506, 6.448], [-5.469, 5.288, 6.359], [-5.469, 8.856, 6.359], [-5.469, 1.719, 6.359], [-5.469, -8.986, 6.359], [-5.469, -5.418, 6.359], [-5.469, -1.849, 6.359], [-9.366, -5.347, 7.045], [-9.366, -1.778, 7.045], [-3.081, 1.79, 7.045], [-9.366, 1.79, 7.045], [-9.366, 5.359, 7.045], [-3.081, -1.778, 7.045], [-6.664, -7.262, 7.266], [-6.664, -3.693, 7.266], [-0.379, -0.125, 7.266], [-6.664, -0.125, 7.266], [-6.664, 3.444, 7.266], [-6.664, 7.013, 7.266], [-5.237, 5.236, 8.417], [-5.237, 8.805, 8.417], [-5.237, 1.667, 8.417], [-11.522, 1.667, 8.417], [-5.237, -5.47, 8.417], [-5.237, -1.901, 8.417], [-2.503, 3.569, 8.719], [-8.788, -3.569, 8.719], [-2.503, 0.0, 8.719], [-8.788, -0.0, 8.719], [-8.788, 3.569, 8.719], [-2.503, -3.569, 8.719], [-6.492, -7.137, 9.303], [-6.492, -3.569, 9.303], [-0.207, -0.0, 9.303], [-6.492, 0.0, 9.303], [-6.492, 3.569, 9.303], [-6.492, 7.137, 9.303], [-3.35, 5.353, 9.303], [-9.635, -1.784, 9.303], [-3.35, 1.784, 9.303], [-9.635, 1.784, 9.303], [-3.35, -5.353, 9.303], [-3.35, -1.784, 9.303], [-7.352, -5.376, 9.951], [-7.345, -1.777, 9.946], [-1.075, 1.773, 9.949], [-7.367, 1.789, 9.936], [-7.374, 5.353, 9.952], [-1.078, -1.803, 9.968], [-4.597, 3.478, 10.199], [-4.654, 6.999, 10.173], [-4.619, -0.092, 10.192], [-10.89, -0.146, 10.213], [-4.603, -7.256, 10.197], [-4.639, -3.672, 10.207], [-3.19, 5.332, 11.364], [-9.451, -2.067, 11.349], [-3.188, 1.678, 11.36], [-9.472, 1.658, 11.385], [-9.502, 5.266, 11.369], [-3.22, -1.868, 11.352], [-6.692, -7.17, 11.612], [-6.831, -3.583, 11.659], [-0.452, -0.022, 11.619], [-6.754, 0.041, 11.619], [-6.724, 3.583, 11.602], [-6.702, 7.108, 11.688], [-4.389, 3.541, 12.247], [-4.479, 7.069, 12.221], [-4.395, -0.024, 12.241], [-10.717, -0.058, 12.269], [-4.414, -7.189, 12.256], [-4.432, -3.602, 12.252], [-7.599, -5.401, 12.175], [-7.594, -1.702, 12.154], [-1.311, 1.781, 12.154], [-7.592, 1.875, 12.183], [-7.652, 5.364, 12.219], [-1.358, -1.777, 12.184], [-5.293, 5.275, 12.932], [-5.325, 8.871, 12.904], [-5.312, 1.774, 12.899], [-5.336, -8.976, 12.913], [-5.356, -5.376, 12.883], [-5.376, -1.796, 12.866], [-2.476, 3.493, 13.082], [-8.89, -3.834, 13.364], [-2.53, -0.131, 13.129], [-8.876, -0.302, 13.13], [-8.797, 3.475, 13.106], [-2.555, -3.641, 13.11], [-16.793, -2.127, 15.892], [-11.432, 3.91, 15.87], [-15.986, 2.408, 15.891], [-14.112, 11.744, 15.788], [-15.123, 7.023, 15.643], [-19.699, 5.484, 15.807], [-12.47, -0.558, 15.856], [-15.072, -0.092, 17.443], [-16.01, -4.715, 17.384], [-14.155, 4.451, 17.252], [-18.656, 3.025, 17.365], [-13.224, 9.152, 17.201], [-17.886, 7.547, 17.201], [-10.531, 1.378, 17.339], [-14.132, -2.693, 19.795], [-8.745, 3.425, 19.795], [-13.235, 1.895, 19.795], [-17.724, 0.366, 19.795], [-12.337, 6.484, 19.795], [-16.826, 4.954, 19.795], [-15.928, 9.542, 19.795], [-16.826, -2.183, 21.408], [-11.439, 3.934, 21.408], [-15.928, 2.405, 21.408], [-14.132, 11.582, 21.408], [-15.03, 6.993, 21.408], [-19.52, 5.464, 21.408], [-12.337, -0.654, 21.408], [-15.03, -0.144, 23.806], [-15.928, -4.732, 23.806], [-14.132, 4.444, 23.806], [-18.622, 2.915, 23.806], [-13.235, 9.032, 23.806], [-17.724, 7.503, 23.806], [-10.541, 1.386, 23.806], [-14.132, -2.693, 25.419], [-8.745, 3.425, 25.419], [-13.235, 1.895, 25.419], [-17.724, 0.366, 25.419], [-12.337, 6.484, 25.419], [-16.826, 4.954, 25.419], [-15.928, 9.542, 25.419]]}, "structure_relaxed_by_DFT": {"cell_angstrom": [[-6.285, 10.706, 0.0], [-6.285, -10.706, 0.0], [0.0, 0.0, 30.919]], "elements": ["O", "O", "O", "O", "O", "O", "O", "O", "O", "O", "O", "O", "Hf", "Hf", "Hf", "Hf", "Hf", "Hf", "Hf", "Hf", "Hf", "Hf", "Hf", "Hf", "O", "O", "O", "O", "O", "O", "O", "O", "O", "O", "O", "O", "O", "O", "O", "O", "O", "O", "O", "O", "O", "O", "O", "O", "Hf", "Hf", "Hf", "Hf", "Hf", "Hf", "Hf", "Hf", "Hf", "Hf", "Hf", "Hf", "O", "O", "O", "O", "O", "O", "O", "O", "O", "O", "O", "O", "O", "O", "O", "O", "O", "O", "O", "O", "O", "O", "O", "O", "Hf", "Hf", "Hf", "Hf", "Hf", "Hf", "Hf", "Hf", "Hf", "Hf", "Hf", "Hf", "O", "O", "O", "O", "O", "O", "O", "O", "O", "O", "O", "O", "Bi", "Bi", "Bi", "Bi", "Bi", "Bi", "Bi", "Bi", "Bi", "Bi", "Bi", "Bi", "Bi", "Bi", "Bi", "Bi", "Bi", "Bi", "Bi", "Bi", "Bi", "Bi", "Bi", "Bi", "Bi", "Bi", "Bi", "Bi", "Bi", "Bi", "Bi", "Bi", "Bi", "Bi", "Bi", "Bi", "Bi", "Bi", "Bi", "Bi", "Bi", "Bi"], "positions_angstrom": [[-7.322, -5.54, 5.5], [-7.322, -1.971, 5.5], [-1.037, 1.598, 5.5], [-7.322, 1.598, 5.5], [-7.322, 5.166, 5.5], [-7.322, 8.735, 5.5], [-4.501, 3.524, 5.749], [-4.501, 7.093, 5.749], [-4.501, -0.045, 5.749], [-10.786, -0.045, 5.749], [-4.501, -7.182, 5.749], [-4.501, -3.613, 5.749], [-2.248, 3.631, 6.448], [-8.534, -3.506, 6.448], [-2.248, 0.063, 6.448], [-8.534, 0.063, 6.448], [-8.534, 3.631, 6.448], [-2.248, -3.506, 6.448], [-5.469, 5.288, 6.359], [-5.469, 8.856, 6.359], [-5.469, 1.719, 6.359], [-5.469, -8.986, 6.359], [-5.469, -5.418, 6.359], [-5.469, -1.849, 6.359], [-9.366, -5.347, 7.045], [-9.366, -1.778, 7.045], [-3.081, 1.79, 7.045], [-9.366, 1.79, 7.045], [-9.366, 5.359, 7.045], [-3.081, -1.778, 7.045], [-6.664, -7.262, 7.266], [-6.664, -3.693, 7.266], [-0.379, -0.125, 7.266], [-6.664, -0.125, 7.266], [-6.664, 3.444, 7.266], [-6.664, 7.013, 7.266], [-5.237, 5.236, 8.417], [-5.237, 8.805, 8.417], [-5.237, 1.667, 8.417], [-11.522, 1.667, 8.417], [-5.237, -5.47, 8.417], [-5.237, -1.901, 8.417], [-2.503, 3.569, 8.719], [-8.788, -3.569, 8.719], [-2.503, 0.0, 8.719], [-8.788, 0.0, 8.719], [-8.788, 3.569, 8.719], [-2.503, -3.569, 8.719], [-6.492, -7.137, 9.303], [-6.492, -3.569, 9.303], [-0.207, 0.0, 9.303], [-6.492, 0.0, 9.303], [-6.492, 3.569, 9.303], [-6.492, 7.137, 9.303], [-3.35, 5.353, 9.303], [-9.635, -1.784, 9.303], [-3.35, 1.784, 9.303], [-9.635, 1.784, 9.303], [-3.35, -5.353, 9.303], [-3.35, -1.784, 9.303], [-7.363, -5.371, 9.907], [-7.365, -1.782, 9.901], [-1.081, 1.774, 9.912], [-7.366, 1.794, 9.902], [-7.388, 5.343, 9.865], [-1.089, -1.801, 9.924], [-4.605, 3.46, 10.187], [-4.631, 7.002, 10.17], [-4.627, -0.087, 10.193], [-10.899, -0.114, 10.186], [-4.593, -7.251, 10.192], [-4.613, -3.665, 10.176], [-3.18, 5.259, 11.326], [-9.486, -1.966, 11.31], [-3.176, 1.683, 11.348], [-9.454, 1.638, 11.384], [-9.484, 5.279, 11.366], [-3.216, -1.861, 11.338], [-6.715, -7.161, 11.557], [-6.779, -3.572, 11.555], [-0.48, -0.027, 11.574], [-6.836, 0.032, 11.597], [-6.747, 3.609, 11.588], [-6.764, 7.087, 11.596], [-4.36, 3.539, 12.234], [-4.414, 7.063, 12.213], [-4.388, -0.03, 12.242], [-10.71, -0.089, 12.251], [-4.414, -7.197, 12.258], [-4.428, -3.591, 12.225], [-7.584, -5.352, 12.139], [-7.629, -1.738, 12.161], [-1.292, 1.794, 12.146], [-7.574, 1.894, 12.197], [-7.658, 5.387, 12.26], [-1.344, -1.788, 12.174], [-5.263, 5.294, 12.881], [-5.37, 8.829, 12.815], [-5.33, 1.768, 12.836], [-5.362, -8.982, 12.843], [-5.376, -5.36, 12.818], [-5.397, -1.794, 12.813], [-2.46, 3.484, 13.064], [-8.808, -3.746, 13.117], [-2.54, -0.135, 13.105], [-8.933, -0.381, 13.169], [-8.821, 3.466, 13.099], [-2.556, -3.619, 13.095], [-16.801, -2.158, 15.771], [-11.474, 3.911, 15.735], [-15.969, 2.408, 15.778], [-14.099, 11.704, 15.606], [-15.059, 7.043, 15.762], [-19.654, 5.478, 15.651], [-12.455, -0.571, 15.718], [-15.065, -0.113, 17.354], [-15.984, -4.75, 17.263], [-14.146, 4.424, 17.28], [-18.67, 2.994, 17.242], [-13.209, 9.16, 17.196], [-17.872, 7.546, 17.175], [-10.511, 1.378, 17.2], [-14.132, -2.675, 19.546], [-8.744, 3.442, 19.546], [-13.234, 1.913, 19.546], [-17.723, 0.383, 19.546], [-12.336, 6.501, 19.546], [-16.825, 4.972, 19.546], [-15.927, 9.56, 19.546], [-16.825, -2.166, 21.159], [-11.438, 3.952, 21.159], [-15.927, 2.423, 21.159], [-14.132, 11.599, 21.159], [-15.029, 7.011, 21.159], [-19.519, 5.481, 21.159], [-12.336, -0.636, 21.159], [-15.029, -0.126, 23.557], [-15.927, -4.715, 23.557], [-14.132, 4.462, 23.557], [-18.621, 2.932, 23.557], [-13.234, 9.05, 23.557], [-17.723, 7.521, 23.557], [-10.54, 1.403, 23.557], [-14.132, -2.675, 25.17], [-8.744, 3.442, 25.17], [-13.234, 1.913, 25.17], [-17.723, 0.383, 25.17], [-12.336, 6.501, 25.17], [-16.825, 4.972, 25.17], [-15.927, 9.56, 25.17]]}, "run_times": ["search of a film's placings with PET-MAD (150 atoms): 132 s on 16 vCPUs (AMD EPYC).", "r²SCAN+rVV10 relaxation of a slab, 5 runs (42 to 150 atoms): 51 to 1,655 s each on 16 vCPUs (AMD EPYC, Intel Xeon).", "r²SCAN+rVV10 levels of a slab (150 atoms): 324 s on 16 vCPUs (AMD EPYC)."]}